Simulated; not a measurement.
{"formula": "C", "space_group": "R-3m", "property": "plasma frequency and Fermi velocity", "method": {"name": "r²SCAN+rVV10", "program": "The DFT code and BoltzTraP2 26.3.1", "known_error": "In our tests on 28 metals, its plasma frequencies missed the measured ones by 13% in the median and were mostly too high, most of all in the magnets Fe and FeSn, at 1.7 and 2.6 times the measured."}, "caution": "Some of these results are doubtful; see the notes after them.", "structure": {"cell": {"a": 2.455, "c": 20.623}, "sites": [["C", "6c", 0, 0, 0.0811], ["C", "6c", 0, 0, 0.2523]], "relaxed_in": "r²SCAN+rVV10", "starting_structure": "a calculated one from the Materials Project"}, "values": {"plasma_frequency_eV": null, "rms_fermi_velocity_1e5_m_per_s": null, "resistivity_times_mean_free_path_1e-16_ohm_m2": null}, "ground_state": {"method": "r²SCAN+rVV10", "program": "dft", "energy_above_hull_meV_per_atom": 6, "magnetic_order": "none"}, "notes_on_the_results": {"notes": ["BoltzTraP2 interpolated the bands from 1909 irreducible k-points. The sums over the Fermi surface are at 300 K, without spin–orbit coupling. The plasma frequency is Drude's, unscreened. All electrons are taken to have one mean free path λ, which isn't calculated. Correlations that make electrons heavier are left out. The figures below failed a check, so they are only a guide, and aren't given as values.", "The plasma frequency is 1.02 eV in the ab plane and 0.28 along c, with a root mean square of 0.85. The root-mean-square velocity is 4.28 × 10⁵ m/s.", "The resistivity times λ is 221 × 10⁻¹⁶ Ω m² in the ab plane and 2100 along c, with a harmonic mean of 315. A product of over 999 isn't given as a value, since it is only rough, and the k-mesh's noise can make it far too low.", "With under 0.02 states per eV and atom at the Fermi level the sums are unsure, since the k-meshes may miss or misjudge such small pockets of carriers.", "These figures aren't settled: between the two densest k-meshes that were used, the lowest, the middle and the highest plasma frequency differ by 0.04, 0.34 and 0.34 eV, and their root mean square by 33%.", "These figures fail our check of the slopes at some points, where the interpolated ones are about 17% too shallow.", "The remaining notes are on the crystal's structure and ground state.", "The crystal's relaxation moved far from the starting structure.", "Another structure of this formula, a measured one (COD 1200018) in space group R-3m too but with its atoms arranged differently, lies 6 meV per atom below the crystal.", "The ground state's bands, in r²SCAN+rVV10, touch or overlap only slightly, and that functional can close a real gap."]}, "run_times": {"this_property": ["r²SCAN+rVV10 single point with band energies, 4 runs (4 atoms, 722 k-points): from 4 s to 10 s (both of those: bands at 320 k-points) on 4 vCPUs (AMD EPYC), summing to 29 s.", "r²SCAN+rVV10 single point with band energies (4 atoms, 722 k-points, bands at 1,909 k-points): 6 s on 16 vCPUs (Intel Xeon).", "BoltzTraP2, band interpolation and Boltzmann transport, 3 runs (4 atoms): from 6 s (3 bands, 264 irreducible k-points) to 25 s (4 bands, 1,909 irreducible k-points) on 4 vCPUs (Intel Xeon), summing to 40 s.", "Together these used 6.2 vCPU-minutes."]}}